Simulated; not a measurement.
{"formula": "RbAg2SbS4", "space_group": "P3_221", "property": "an insulator's quasiparticle gap, as photoemission measures it", "method": {"name": "G₀W₀, starting from the crystal as relaxed in r²SCAN+rVV10", "program": "dft", "settings": {"start": "PBE"}, "as_run": ["G₀W₀ from PBE, by the DFT code, on the structure that r²SCAN+rVV10 relaxed in the DFT code, with the screening's full dependence on frequency and without spin–orbit coupling or phonons."], "by_quantity": ["band gap, least direct gap: G₀W₀ from PBE"], "in_general": "One step of many-body perturbation theory corrects a starting functional's band edges for screened exchange and correlation. Excitons, phonons and spin–orbit coupling, which usually lower absorption edges, are left out. Started from r²SCAN it averaged 0.1 eV above 24 simple solids' measured gaps, and started from HSE06 0.3, scattering by 0.2. Those tests extrapolated the basis, where this calculation takes the DFT code's correction for it, and their errors needn't hold where compact d or f levels form a band edge. The DFT code calculates the quasiparticle levels. Our own scripts extrapolate them in k-points, apply the DFT code's correction for the incomplete basis, interpolate the corrections onto the crystal's denser bands, and for heavy atoms may estimate spin–orbit coupling from its effect in r²SCAN.", "caveats": ["One step of GW depends on its start. From PBE it usually leaves gaps too narrow, most with shallow filled d levels, or where it more than doubles PBE's gap."]}, "notes": ["G₀W₀ from PBE, by the DFT code, on the structure that r²SCAN+rVV10 relaxed in the DFT code, with the screening's full dependence on frequency and without spin–orbit coupling or phonons."], "caution": "Some of these results are doubtful; see the notes after them.", "structure": {"cell": {"a": 6.617, "c": 16.616}, "sites": [["Rb", "3a", 0.4462, 0, "2/3"], ["Ag", "6c", 0.0952, 0.3912, 0.5719], ["Sb", "3b", 0.2795, 0, "1/6"], ["S", "6c", 0.0189, 0.4969, 0.948], ["S", "6c", 0.0948, 0.7605, 0.5071]], "relaxed_in": "r²SCAN+rVV10", "starting_structure": "a measured one from the Crystallography Open Database"}, "values": {"band_gap_by_G₀W₀_from_PBE_in_eV": 1.84, "least_direct_gap_by_G₀W₀_from_PBE_in_eV": 1.96, "excess_of_the_least_direct_gap_over_the_band_gap_by_G₀W₀_from_PBE_in_eV": 0.11}, "notes_on_the_results": {"notes": ["Band gap by G₀W₀: 1.84 eV, indirect, from A to Γ. At their nearest, the two edges' k-points lie 0.19 Å⁻¹ apart. The least direct gap is 1.96 eV, at a point near k = (0, 0, 0.09). Here k is in the reciprocal axes of the conventional cell.", "In PBE, G₀W₀'s two edge states lie 0.69 eV apart. With bare exact exchange in place of PBE's exchange and correlation they would lie 7.5 eV apart, so screening takes back 5.7 eV. The quasiparticles' weights Z are 0.73 at the top and 0.76 at the bottom.", "Convergence: 32 k-points, with the screening and the empty bands cut off at 100 eV, give an unconverged 1.55 eV between the final edge states. Extrapolating the mesh, from 9 and 32 points, changes that by +0.03 eV. The DFT code's own correction for the incomplete basis, taken from two further runs on that finer mesh, one without it and one with it and with the program's own choice of bands and screening cutoff, changes those states' separation by +0.26 eV. The numerical error is about ±0.25 eV, mostly from the basis. That error's share from the basis isn't measured for this crystal, but is taken as 40% of the correction, and at least 0.25 eV.", "The compact d levels of Ag converge very slowly with the basis in GW, so where they form a band edge, the gap rests on the DFT code's correction for that basis, and may be off by a few tenths of an eV. Spin–orbit coupling changes r²SCAN's gap by under 0.02 eV."], "on_the_method": {"caveats": ["The compact d levels of Ag converge very slowly with the basis in GW, so where they form a band edge, the gap rests on the DFT code's correction for that basis, and may be off by a few tenths of an eV.", "The numerical error is about ±0.25 eV, mostly from the basis. That error's share from the basis isn't measured for this crystal, but is taken as 40% of the correction, and at least 0.25 eV."], "uncertainty_of_the_calculation": {"band gap": "0.25 eV"}}}, "run_times": {"this_calculation": ["G₀W₀@PBE quasiparticle energies with their ground state (24 atoms, 4 k-points, 1,560 bands, 100 eV screening cutoff): 7.7 min on 4 vCPUs (AMD EPYC).", "G₀W₀@PBE quasiparticle energies with their ground state (24 atoms, 9 k-points, 1,560 bands, 100 eV screening cutoff): 6.0 min on 16 vCPUs (AMD EPYC).", "G₀W₀@PBE quasiparticle energies with their ground state (24 atoms, 32 k-points, 1,560 bands, 100 eV screening cutoff): 34 min on 60 vCPUs (AMD EPYC).", "r²SCAN+rVV10 single point with band energies, 2 runs (24 atoms, 36 k-points): 15 s (bands at 1 k-point) and 33 s (bands at 2 k-points) on 4 vCPUs (AMD EPYC).", "G₀W₀@PBE quasiparticle energies without the basis correction, with their ground state (24 atoms, 32 k-points, 1,560 bands, 100 eV screening cutoff): 3.5 min on 16 vCPUs (Intel Xeon).", "G₀W₀@PBE quasiparticle energies with the basis correction, with their ground state (24 atoms, 32 k-points, 883 bands, 100 eV screening cutoff): 3.3 min on 16 vCPUs (Intel Xeon).", "r²SCAN single point, 2 runs (24 atoms): 26 s (36 k-points) and 47 s (72 k-points) on 4 vCPUs (AMD EPYC).", "r²SCAN single point with band energies, 2 runs (24 atoms, 36 k-points): 20 s (bands at 18 k-points) and 55 s (bands at 33 k-points) on 16 vCPUs.", "r²SCAN single point with band energies, 3 runs (24 atoms, 36 k-points, bands at 6 k-points): 30 to 36 s each on 4 vCPUs (AMD EPYC), summing to 1.7 min.", "r²SCAN+SOC single point with band energies (24 atoms, 36 k-points, with a search for the band edges over many further k-points): 79 s on 16 vCPUs (Intel Xeon).", "Together these used 39 vCPU-hours."]}}